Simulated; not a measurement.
{"formula": "Rh5Zn2Al", "space_group": "I4/mmm", "property": "orbital make-up of the electronic states", "method": {"name": "r²SCAN, with Löwdin's projections of the states", "program": "our DFT code", "known_error": "In our tests on 61 crystals, our DFT code and VASP agreed within 0.05 eV on a centre and 1 point on a share nine times in ten, but another choice of orbitals often changes a share by 10 to 60% of itself, and typically moves a centre by 0.1 eV, or by 0.3 for an early metal's d and 0.7 for a metal's p."}, "notes": ["Our DFT code projects the states on free atoms' orbitals, made orthogonal by Löwdin's method, and our own script averages over energy, so counts and shares are approximate.", "A shell's centre is the mean energy of the middle 80% of its filled states, over all its element's atoms, and its marks are the means around their 10% and 90% points. Its count includes its share of the bonds, so a formally empty shell has one too.", "In our tests against measurement (in arXiv:1505.05245 and arXiv:2007.11150), r²SCAN put the d states of Zn and Cd 1.6 to 3.2 eV too high.", "Energies are from the Fermi level, and states are counted down to −12 eV, or −17 for Zn 3d and Al 3p. A shell may have gaps between its marks, so its centre is a mean and needn't be a level. Weight in a distant band can pull a mark far out, and the centre too.", "Densities of states are of both spins, and are converged to about 5%, except beside narrow peaks and in dips. Those at the Fermi level are averaged over about 0.1 eV, so beside a steep edge they take in its tail.", "The rest of the states lies in shells that aren't named, such as most elements' outer s, or in no orbital, as between the atoms. Most metals' empty p shells aren't projected on, so their neighbours' counts and shares take in part of that weight."], "values": {"filled_shells": {"Rh 4d": {"electrons_per_atom": 8.4, "centre_eV": -2.44, "lower_mark_eV": -4.9, "upper_mark_eV": -0.5}, "Zn 3d": {"electrons_per_atom": 10.0, "centre_eV": -6.97, "lower_mark_eV": -7.4, "upper_mark_eV": -6.1}, "Al 3p": {"electrons_per_atom": 2.1, "centre_eV": -3.79, "lower_mark_eV": -5.9, "upper_mark_eV": -1.3}}, "states_at_the_fermi_level_per_eV_per_atom": 0.66, "mean_states_per_eV_per_atom_in_ranges_from_the_fermi_level": {"−1.5 to 0 eV": 1.35, "−0.3 to 0 eV": 1.1, "0 to 0.3 eV": 0.46, "0 to 1.5 eV": 0.47}, "shares_at_the_fermi_level_percent": {"Rh 4d": 80, "Al 3p": 2, "Zn 3d": 1, "the rest": 18}, "states_at_the_fermi_level_per_eV_per_atom_of_its_element": {"Rh 4d": 0.84, "Zn 3d": 0.019, "Al 3p": 0.096}}, "structure": {"cell": {"a": 3.942, "c": 13.938}, "sites": [["Rh", "2a", 0, 0, 0], ["Rh", "8g", 0, 0.5, 0.1259], ["Zn", "4e", 0, 0, 0.2508], ["Al", "2b", 0, 0, 0.5]], "relaxed_in": "r²SCAN", "starting_structure": "a calculated one from the Alexandria database"}, "ground_state": {"method": "r²SCAN", "program": "our DFT code", "energy_above_hull_meV_per_atom": 103, "magnetic_order": "none"}, "notes_on_the_results": {"notes": ["Within 1.5 eV of the Fermi level the density of states, per eV and atom and averaged over about 0.1 eV, is highest (1.64) at −1.10 eV. Within 1.5 eV of the Fermi level it is lowest (0.29) at the upper end of that range."]}, "run_times": {"this_property": ["Our DFT code, r²SCAN single point with density of states (8 atoms, 9×9×9 k-mesh, 17×17×17 k-mesh for the density of states): 17 s on 16 vCPUs (AMD EPYC)."]}}